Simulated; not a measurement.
{"formula": "Na2VF5", "space_group": "C2/c", "property": "a calculation that gave no result", "of": {"calculation": "magnetocrystalline anisotropy", "settings": {"functional": "r2SCAN", "self-consistent": false}}, "method": {"name": "magnetocrystalline anisotropy, for the crystal as relaxed in r²SCAN+U (U = 1 eV on V)", "program": "dft"}, "notes": ["The remaining notes are on the crystal's structure and ground state.", "In our tests on five chlorides and bromides, the gap in r²SCAN with a U was up to 1.5 eV too narrow. We have tested no fluoride, whose gap may be several eV too narrow.", "r²SCAN+U can choose the wrong magnetic order, or give one to a crystal that really has none."], "structure": {"cell": {"a": 11.546, "b": 5.366, "c": 7.445, "beta": 113.45}, "sites": [["Na", "8f", 0.1403, 0.4928, 0.2625], ["V", "4a", 0, 0, 0], ["F", "4e", 0, 0.1558, 0.25], ["F", "8f", 0.0733, 0.305, 0.9634], ["F", "8f", 0.1636, 0.1411, 0.6348]], "relaxed_in": "r²SCAN+U (U = 1 eV on V)", "starting_structure": "a calculated one from the Alexandria database"}, "ground_state": {"method": "r²SCAN+U", "program": "dft", "energy_above_hull_meV_per_atom": 2, "magnetic_order": "antiferromagnetic"}, "notes_on_the_results": {"notes": ["The anisotropy is not settled, since second variation comes out unstable, and self-consistent runs alone aren't made for an order of so low a symmetry. The finest k-mesh has 60 points, with a smearing of 0.05 eV. An unstable response may be the method's fault, or the calculated collinear order may be no minimum."]}, "run_times": {"this_calculation": ["r²SCAN single point with force-theorem magnetic anisotropy, stopped by an error, 3 runs (16 atoms, 60 k-points, spin-polarised): 19 to 44 s each on 16 vCPUs, summing to 95 s.", "r²SCAN single point (16 atoms, 60 k-points, spin-polarised): 26 s on 16 vCPUs (Intel Xeon).", "pymatgen, Ewald sums of magnetic dipoles: 1 s on 4 vCPUs (AMD EPYC).", "Together these used 32 vCPU-minutes."]}}